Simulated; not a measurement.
{"formula": "SrH4P2O6", "space_group": "P-1", "property": "orbital make-up of the electronic states", "method": {"name": "r²SCAN+rVV10, with Löwdin's projections of the states", "program": "our DFT code", "known_error": "In our tests on 61 crystals, our DFT code and VASP agreed within 0.05 eV on a centre and 1 point on a share nine times in ten, but another choice of orbitals often changes a share by 10 to 60% of itself, and typically moves a centre by 0.1 eV, or by 0.3 for an early metal's d and 0.7 for a metal's p."}, "notes": ["Our DFT code projects the states on free atoms' orbitals, made orthogonal by Löwdin's method, and our own script averages over energy, so counts and shares are approximate.", "A shell's centre is the mean energy of the middle 80% of its filled states, over all its element's atoms, and its marks are the means around their 10% and 90% points. Its count includes its share of the bonds, so a formally empty shell has one too.", "What a shell has below the lowest energy that is counted, as in the 2s bands of N, O and F, is left out, so its count can be short.", "Energies are from the valence-band top, and states are counted down to −12 eV. A shell may have gaps between its marks, so its centre is a mean and needn't be a level. Weight in a distant band can pull a mark far out, and the centre too.", "The shares of the highest filled and the lowest empty state are means over any states that are degenerate with them. Those within 0.3 eV can differ, since a flatter band nearby can outweigh that state.", "The empty d shell of Sr is projected on for the shares, and not for the counts.", "The d shell of Sr is wide enough to take in part of the neighbours' states, so its weight in the filled states can be too high.", "The remaining notes are on the crystal's structure and ground state.", "The gap in r²SCAN+rVV10 is typically 20 to 30% too narrow, by our tests."], "caution": "Some of these results are doubtful; see the notes after them.", "structure": {"cell": {"a": 5.801, "b": 7.171, "c": 7.777, "alpha": 96.42, "beta": 104.84, "gamma": 107.02}, "sites": [["Sr", "2i", 0.1649, 0.2872, 0.4588], ["H", "2i", 0.0895, 0.7305, 0.0809], ["H", "2i", 0.2668, 0.0328, 0.942], ["H", "2i", 0.3481, 0.6045, 0.9469], ["H", "2i", 0.4397, 0.0503, 0.7099], ["P", "2i", 0.1735, 0.7623, 0.2708], ["P", "2i", 0.4511, 0.7259, 0.8377], ["O", "2i", 0.0736, 0.5717, 0.3326], ["O", "2i", 0.0978, 0.928, 0.3506], ["O", "2i", 0.275, 0.1395, 0.0386], ["O", "2i", 0.2891, 0.8567, 0.7847], ["O", "2i", 0.4734, 0.82, 0.3193], ["O", "2i", 0.4862, 0.6018, 0.6842]], "relaxed_in": "r²SCAN+rVV10", "starting_structure": "a measured one from the Crystallography Open Database"}, "values": {"filled_shells": {"H 1s": {"electrons_per_atom": 0.7, "centre_eV": -4.41, "lower_mark_eV": -8.5, "upper_mark_eV": -0.5}, "P 3p": {"electrons_per_atom": 1.5, "centre_eV": -4.9, "lower_mark_eV": -7.3, "upper_mark_eV": -2.5}, "O 2p": {"electrons_per_atom": 5.0, "centre_eV": -2.24, "lower_mark_eV": -6.3, "upper_mark_eV": -0.3}}, "shares_within_0.3_eV_of_the_valence_band_top_percent": {"O 2p": 91, "H 1s": 4, "Sr 4d": 1, "P 3p": 1, "the rest": 3}, "shares_within_0.3_eV_of_the_conduction_band_bottom_percent": {"P 3p": 22, "H 1s": 14, "Sr 4d": 12, "O 2p": 9, "the rest": 43}, "shares_of_the_highest_filled_state_percent": {"O 2p": 95, "P 3p": 1, "H 1s": 1, "Sr 4d": 1, "the rest": 2}, "shares_of_the_lowest_empty_state_percent": {"P 3p": 25, "H 1s": 16, "Sr 4d": 9, "O 2p": 8, "the rest": 43}}, "ground_state": {"method": "r²SCAN+rVV10", "program": "our DFT code", "energy_above_hull_meV_per_atom": 5, "magnetic_order": "none"}, "notes_on_the_results": {"notes": ["The rest of the states lies in shells that aren't named, such as most elements' outer s, or in no orbital, as between the atoms. At the conduction-band bottom it is so large that the named shells are a poor description. Most metals' empty p shells aren't projected on, so their neighbours' counts and shares take in part of that weight."]}, "run_times": {"this_property": ["Our DFT code, r²SCAN+rVV10 single point with density of states, 2 runs (26 atoms, 80 k-points, 792-point k-mesh for the density of states): 53 to 64 s each on 16 vCPUs (AMD EPYC).", "Of these, the runs added for the analysis of the shells (methods run: r²SCAN+rVV10) used 14 vCPU-minutes.", "Of these, the runs added for the analysis of the band edges (methods run: r²SCAN+rVV10) used 17 vCPU-minutes.", "A calculation may also rest on runs that weren't added for it."]}}